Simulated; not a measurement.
{"step": "CH2CHCCH2* → CH2CHCCH* + H*", "face": "Rh(211)", "about": "Part of a network of reactions for the thermal atomic layer deposition of Rh on itself. The slab was cut from the crystal at rev-vdW-DF2's lattice (a = 3.811 Å), and is 8.4 Å thick, with its lowest 50% of atoms held. It has (111) terraces three atoms wide, between (100) steps. In rev-vdW-DF2's tests of this slab with Cl, CO and an adatom, a finer k-mesh than the energies' moved an energy of adsorption by up to 0.02 eV (1.3%), a wider cell (where the site was the same) by 0.006 eV (0.4%), and more held layers by 0.03 eV (1.7%), where the percentages are of those energies' mean size. The clean slab has no moment in rev-vdW-DF2, but r²SCAN+rVV10 has a magnetic state that is 2 meV an atom lower, which isn't used.", "method": "Plane-wave PAW DFT in our DFT code. rev-vdW-DF2 made the structures and vibrations, from starts that learned potentials proposed, and r²SCAN+rVV10, optB88-vdW and RPBE are single points on those structures. optB88-vdW is close kin to rev-vdW-DF2, so their agreement shows little, and RPBE has no dispersion, so it binds large fragments too weakly. A star marks what is adsorbed. Each fragment is alone in its cell on a clean face, where a film that grows is crowded and rough. Energies are electronic, with no zero-point energy unless they say so. The slab is Rh72, with its lowest 36 atoms held, in a cell of 1.07 nm² by 25 Å, with a dipole correction. Its k-mesh is 2×2 shifted for structures and 3×3 for energies, which are extrapolated from a Gaussian smearing of 0.2 eV. Each energy had a search for lower electronic states. rev-vdW-DF2's also tested for a magnet, and the other methods have spin only where it found one. Wavenumbers are with the slab held still, so by the reduced mass the stretch of a bond to one of its atoms is too low, by up to about half where that atom is much the lighter. Reactants and products are each at their lowest found, and apart, from runs that aren't among those timed here. Atoms count as bonded within 1.22 times the sum of their covalent radii plus 0.1 Å, and hollows of different stacking aren't told apart.", "search": "The learned potential PET-MAD began 18 scans and 40 guesses with the bonds half made, and refined the lowest, which it also tried at 24 other places. Another learned potential climbed from 32 copies of the lowest tops. DFT tried 3 of the lowest paths, and a lower one may exist. Moves between sites and conformers are taken to be faster than the step. One calculator jumped between all these structures, which is the likely cause of any warning on its trajectory's energy.", "known_errors": ["Against 15 barriers of small molecules on Ru, Rh, Ir and NiAl, derived from measurements (three are those of functionals that match molecular beams, one of them RPBE), the mean absolute error was 0.41 eV (46% of the mean size) in rev-vdW-DF2, 0.50 (55%) in r²SCAN+rVV10, 0.35 (39%) in optB88-vdW and 0.16 (18%) in RPBE. On average rev-vdW-DF2 put the 7 from the gas 0.56 eV (77%) too low, the 5 splittings on the surface 0.29 eV (31%) too low and the 3 recombinations 0.28 eV (22%) too high. In rev-vdW-DF2, 29 differences between them of over 0.2 eV (0.87 on average) were 58% off, and 86% had the right sign. So rev-vdW-DF2 missed our pass mark (0.2 eV and 25%, with differences under 50% off and 85% right in sign). RPBE met it. Trends between faces are barely tested. No measured case had a halogen, a precursor or a large ligand, or was on Mo or a silicide.", "A random 162 steps were searched again on PET-MAD alone, about three times as hard and from another seed. In rev-vdW-DF2 its top was over 0.1 eV lower (about 14% of a typical barrier) in 24, and that much higher in 11. Only 10 of the lower ones were converged saddles that lead to the products, and those were at most 0.5 eV lower.", "As a test of the program alone, VASP made r²SCAN+rVV10 single points on the same structures for 1099 steps of smaller fragments without spin. Its barriers differed from our DFT code's by a mean 0.004 eV (0.6% of their mean size), and by at most 0.03."], "outcome": "The top is a saddle that was converged on DFT's forces, with a negative curvature along its mode. DFT relaxations from its two sides gave the structures before and after it. Those could stop at 0.05 eV/Å, so either may be a shelf and no true minimum.", "top_above_the_reactants_eV": {"rev-vdW-DF2": 0.35, "r²SCAN+rVV10": 0.28, "optB88-vdW": 0.48, "RPBE": 0.43, "range": "0.20 eV, 52% of their mean size (0.20 eV without RPBE)"}, "reaction_energy_eV": {"rev-vdW-DF2": -0.5, "r²SCAN+rVV10": -0.63, "optB88-vdW": -0.41, "RPBE": -0.44, "range": "0.22 eV, 44% of their mean size (0.22 eV without RPBE)", "signs": "agree"}, "rates": {"about": "By transition-state theory, at kT/h over the highest in free energy of the top and the two sides, with no tunnelling, diffusion or count of equivalent paths. Where two fragments meet, a constant is per site, and is to be multiplied by both coverages. The adsorbate's atoms vibrate harmonically on a rigid slab, with imaginary modes and those under 50 cm⁻¹ raised to that, which understates the entropy of what is loosely bound.", "°C": [200, 300, 400], "forward": {"rev-vdW-DF2_zero_point_change_to_the_top_eV": -0.15, "rev-vdW-DF2_prefactor_over_the_top_at_300_°C_per_s": "6.4e+12", "log10_rate_constant_per_s": {"rev-vdW-DF2": [10.6, 11.1, 11.4], "r²SCAN+rVV10": [11.4, 11.7, 11.9], "optB88-vdW": [9.2, 9.9, 10.4], "RPBE": [9.8, 10.4, 10.8], "range": [2.2, 1.8, 1.5], "range_without_RPBE": [2.2, 1.8, 1.5]}}, "backward": {"rev-vdW-DF2_zero_point_change_to_the_top_eV": -0.04, "rev-vdW-DF2_prefactor_over_the_top_at_300_°C_per_s": "7.4e+12", "log10_rate_constant_per_s": {"rev-vdW-DF2": [4.2, 5.7, 6.8], "r²SCAN+rVV10": [3.6, 5.2, 6.4], "optB88-vdW": [3.8, 5.4, 6.5], "RPBE": [4.0, 5.6, 6.7], "range": [0.6, 0.5, 0.4], "range_without_RPBE": [0.6, 0.5, 0.4]}}}, "in_rev-vdW-DF2": {"apart": {"CH2CHCCH2*": "C to 1 Rh (×3); C to 2 Rh", "CH2CHCCH*": "C to 2 Rh (×2); C to 1 Rh (×2)", "H*": "H to 2 Rh"}, "along_the_path": {"before": {"eV_against_the_top_on_the_structures_mesh": -0.39, "parting_C1–H3_Å": 1.1, "bonded": "C to 1 Rh (×3); C to 2 Rh"}, "top": {"eV_against_the_top_on_the_structures_mesh": 0.0, "parting_C1–H3_Å": 1.43, "bonded": "C to 2 Rh (×2); H to 1 Rh; C to 1 Rh (×2)"}, "after": {"eV_against_the_top_on_the_structures_mesh": -0.71, "parting_C1–H3_Å": 3.12, "bonded": "C to 2 Rh (×2); H to 3 Rh; C to 1 Rh (×2)"}}, "at_the_top": {"bonds_to_the_slab_Å": {"C1–Rh(s)": [2.11, 2.18], "H3–Rh(s)": [1.76], "C4–Rh(s)": [2.02, 2.11], "C5–Rh(s)": [2.16], "C7–Rh(s)": [2.15]}, "own_bonds_Å": {"C1–H2": 1.1, "C1–C4": 1.46, "C4–C5": 1.44, "C5–H6": 1.1, "C5–C7": 1.46, "C7–H8": 1.1, "C7–H9": 1.1}, "bader_charge_e": -0.42, "bader_charges_e": {"C1": -0.23, "H2": 0.07, "H3": 0.01, "C4": -0.18, "C5": -0.07, "H6": 0.04, "C7": -0.12, "H8": 0.05, "H9": 0.03}, "work_function_eV": {"clean": 5.15, "with_it": 4.67}, "d_band_centre_of_the_bonded_atoms_when_clean_eV": -1.7, "largest_move_of_a_slab_atom_Å": 0.14, "wavenumbers_cm-1": "762i 141 191 302 344 367 433 438 488 555 604 642 804 827 921 930 1040 1086 1108 1202 1340 1367 1380 2880 2932 2985 3013", "structure_Å": "C1 0.00 0.00 0.73; H2 -0.25 0.43 1.72; H3 0.43 1.28 0.24; C4 1.11 -0.94 0.62; C5 1.48 -1.91 1.61; H6 0.88 -1.93 2.53; C7 2.66 -2.77 1.56; H8 3.58 -2.28 1.19; H9 2.82 -3.36 2.48; Rh(s) -0.29 0.79 -1.28; Rh(s) -1.73 -0.98 0.01; Rh(s) 1.82 -0.92 -1.27; Rh(s) 0.28 -2.78 0.04; Rh(s) 2.45 -4.30 0.06"}}, "run_times": ["a search for a fragment's poses with the learned potential PET-MAD (81 atoms): 670 s on 16 vCPUs (Intel Xeon).", "a search for a step's saddles with the learned potential PET-MAD (81 atoms): 753 s on 16 vCPUs (Intel Xeon).", "rev-vdW-DF2 search for a saddle and its ends in our DFT code, with the learned potential PET-MAD choosing the steps (81 atoms): 914 s on 16 vCPUs (AMD EPYC).", "rev-vdW-DF2 relaxation of a slab in our DFT code (72 atoms): 34 s on 16 vCPUs (AMD EPYC).", "rev-vdW-DF2 single point on a slab in our DFT code, with a search for lower electronic states, 3 runs (72 to 81 atoms): 25 to 1,204 s each on 16 vCPUs (AMD EPYC, Intel Xeon).", "r²SCAN+rVV10 single point on a slab in our DFT code, with a search for lower electronic states, 2 runs (72 to 81 atoms): 122 to 356 s each on 16 vCPUs (AMD EPYC).", "optB88-vdW single point on a slab in our DFT code, with a search for lower electronic states, 2 runs (72 to 81 atoms): 38 to 117 s each on 16 vCPUs (AMD EPYC, Intel Xeon).", "RPBE single point on a slab in our DFT code, with a search for lower electronic states, 2 runs (72 to 81 atoms): 29 to 172 s each on 16 vCPUs (AMD EPYC, Intel Xeon).", "searches for saddles and their ends with a learned potential, and not DFT (81 atoms): 20 s on one shared H100.", "rev-vdW-DF2 force constants of an adsorbate by finite differences in our DFT code, 2 runs (81 atoms): 376 to 2,007 s each on 16 vCPUs (AMD EPYC, Intel Xeon)."]}